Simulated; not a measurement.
{"formula": "Ba3Er4O9", "space_group": "R32", "property": "effective masses", "method": {"name": "r²SCAN without spin–orbit coupling or phonons, as the bare bands' conductivity masses, averaged over each edge's carriers at 300 K", "program": "Our DFT code and BoltzTraP2 26.3.1"}, "notes": ["A carrier's mass is the harmonic mean over directions.", "The distance to the next band is the least at one k-point, among the states within 0.1 eV of the edge.", "Real 4f levels, which are left out, can lie within the gap, and then take the place of a band edge.", "The remaining notes are on the crystal's structure and ground state.", "A measured crystal that otherwise matches it is reported with a distortion to a lower symmetry, which the calculated one lacks.", "Er is calculated as trivalent, with its 4f electrons held in the core, so their moment and levels are left out. Its PAW file is pslibrary's, regenerated with an added f projector that was set by agreement with VASP.", "The gap in r²SCAN is usually too narrow, but the 4f levels that are left out, above all Pr's and Tb's, can really lie inside a wide gap, and make the real one narrower still."], "caution": "Some of these results are doubtful; see the notes after them.", "structure": {"cell": {"a": 6.041, "c": 25.128}, "sites": [["Ba", "3a", 0, 0, 0], ["Ba", "6c", 0, 0, 0.4177], ["Er", "6c", 0, 0, 0.1569], ["Er", "6c", 0, 0, 0.2819], ["O", "9d", 0.5569, 0, 0], ["O", "18f", 0.0132, 0.4536, 0.4438]], "relaxed_in": "r²SCAN", "starting_structure": "a measured one from the Crystallography Open Database"}, "values": {"electron_mass_mₑ": 0.96, "electron_masses_by_direction_mₑ": {"in the ab plane": 1.3, "along c": 0.63}, "electron_density_of_states_mass_mₑ": 0.88, "effective_density_of_conduction_states_at_300_K_per_cm3": 2.1e+19, "conduction_bottom_at": "Γ", "distance_to_the_next_conduction_band_eV": 0.95, "hole_mass_mₑ": 3.3, "hole_masses_by_direction_mₑ": {"in the ab plane": 5.2, "along c": 1.9}, "hole_density_of_states_mass_mₑ": 3.3, "effective_density_of_valence_states_at_300_K_per_cm3": 1.5e+20, "valence_top_at": "Γ", "distance_to_the_next_valence_band_eV": 0.05}, "ground_state": {"method": "r²SCAN", "program": "our DFT code", "energy_above_hull_meV_per_atom": 11, "magnetic_order_without_4f_moments": "none"}, "notes_on_the_results": {"notes": ["The remaining notes are on the crystal's structure and ground state.", "The crystal's relaxation began in space group R3 with 16 atoms in the primitive cell, and ended within 0.03 Å of the higher symmetry of space group R32."], "on_the_method": {"known_error": "We have no test on bands as narrow as its holes', whose masses depend strongly on the functional, and whose real carriers often hop as small polarons."}}, "run_times": {"this_property": ["Our DFT code, r²SCAN single point with band energies, 2 runs (16 atoms, 49 k-points): 20 s (bands at 25 k-points) and 23 s (bands at 35 k-points) on 4 vCPUs (AMD EPYC).", "Our DFT code, r²SCAN single point with band energies, 4 runs (16 atoms, 49 k-points): from 35 s (bands at 265 k-points) to 43 s (bands at 320 k-points) on 16 vCPUs (AMD EPYC), summing to 2.6 min.", "BoltzTraP2, band interpolation and Boltzmann transport (16 atoms, 10 bands, 555 irreducible k-points): 18 s on 4 vCPUs (AMD EPYC).", "Together these used 46 vCPU-minutes."]}}